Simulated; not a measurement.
{"formula": "Sr(OH)2", "space_group": "Pnma", "property": "point defect", "of": {"defect": "Cr on Sr's site"}, "method": {"name": "r²SCAN supercell at one k-point, searched from several starting structures in PBEsol, corrected for its size, and set against HSE06's band edges", "program": "VASP 6.6.1, with our DFT code for the band edges and the permittivity, and pydefect 0.10.1 for the correction", "known_error": "Twenty-nine levels of Ti to Cu, nearly all in tetrahedral semiconductors, were 0.2 eV from measured ones on average, but both in gaps of over 3.5 eV were 0.8 too high; formation energies were 0.5 eV off for Schottky and Frenkel pairs, nearly all in halides, and a like calculation of neutral oxygen vacancies was 0.8 eV off."}, "notes": ["Charges from +4 to 0 were calculated, in a supercell of 80 atoms whose images lie 9.9 Å apart. There, at one mean-value k-point, away from Γ, VASP relaxed 29 defect structures with PBEsol, and then, with r²SCAN, the best at each charge that the defect held. A relaxation stops, often at its first step in the second functional, once it is predicted to gain under 4 meV more in the first or 8 meV in the second, and that gain is counted. One that runs out of steps may have up to 50 meV left. The size correction (after Kumagai and Oba) uses a static permittivity of 8.8 to 9.6 by axis.", "Only the nearest neighbours are listed, so longer bonds may be left out.", "The remaining notes are on the crystal's structure and ground state.", "The gap in r²SCAN is typically 20 to 30% too narrow, by our tests."], "caution": "Some of these results are doubtful; see the notes after them.", "values": {"stable_charges": null, "transition_levels": null, "formation_energy_with_fermi_level_at_valence_band_top_eV": null, "formation_energy_with_fermi_level_in_mid_gap_eV": null}, "structure": {"cell": {"a": 9.833, "b": 3.915, "c": 6.041}, "sites": [["Sr", "4c", 0.1602, 0.25, 0.102], ["O", "4c", 0.3737, 0.25, 0.8706], ["O", "4c", 0.3939, 0.25, 0.3473], ["H", "4c", 0.4093, 0.25, 0.1885], ["H", "4c", 0.4717, 0.25, 0.8718]], "relaxed_in": "r²SCAN", "starting_structure": "a calculated one from the Materials Project"}, "ground_state": {"method": "r²SCAN", "program": "our DFT code", "energy_above_hull_meV_per_atom": 0, "magnetic_order": "none"}, "notes_on_the_results": {"notes": ["The band edges are HSE06's, by our DFT code, 5.9 eV apart. Aligned by the mean electrostatic potential, HSE06's valence-band top lies 0.83 eV below r²SCAN's, and its conduction-band bottom 0.34 eV above r²SCAN's, whose gap is 4.75 eV with the supercell's settings. Unless it is said below, a deep level stays put while those edges move, so its depth changes by that edge's shift.", "The defect's levels aren't settled, since at a charge of +4 and +2 a run didn't finish or didn't settle.", "The study goes on without counting those runs of the defect, so none of the numbers below is settled. That leaves no calculated state at a charge of +4, though one there may be stable. It may lie far lower, so any formation energy below may be far too high, and any charge beyond those that were calculated is a guess. As the Fermi level rises through the gap, the defect's charge goes from +2 to +1, then 0. (+2/+1) lies 0.61 eV above the valence-band top and 5.31 eV below the conduction-band bottom. (+1/0) lies 4.61 eV above the valence-band top and 1.31 eV below the conduction-band bottom.", "At a charge of +2, with two unpaired electrons and 92% of the atoms' spin on one Cr, it has 7 O at 1.99 to 2.09 Å and 4 H at 2.38 to 2.53 Å, where Sr had 4 H at 2.50 to 2.86 Å and 7 O at 2.52 to 2.73 Å, and one H atom has moved 1.1 Å towards the defect's site. At a charge of +1, with three unpaired electrons and 98% of the atoms' spin on one Cr, it has 6 O at 2.00 to 2.05 Å and 4 H at 2.41 to 2.55 Å, where Sr had 4 H at 2.50 to 2.86 Å and 7 O at 2.52 to 2.73 Å (of which 1 O is now 3.43 Å away), and lies 0.5 Å off the site, and 2 H atoms have moved 1.1 to 1.3 Å off their sites. At a charge of 0, with four unpaired electrons and 97% of the atoms' spin on one Cr, it has 5 O at 2.11 to 2.58 Å and 4 H at 2.46 to 2.65 Å, where Sr had 4 H at 2.50 to 2.86 Å and 7 O at 2.52 to 2.73 Å (of which 2 O are now 2.77 to 3.20 Å away), and lies 0.3 Å off the site.", "Formation energy, not settled: 1.07 eV with the Fermi level in mid-gap (−2.50 eV at the valence-band top and 2.72 eV at the conduction-band bottom), under the conditions of growth that favour the defect most, with chemical potentials, counted from the elements at 0 K, of −3.29 eV for Cr and −4.72 eV for Sr, in equilibrium with H₂ gas at 1000 K and 1 bar and solid CrO(OH) from the Materials Project. Where the energy is below zero, the defect would form until it had moved the Fermi level.", "At a charge of 0 the defect can capture a hole from the valence-band top, which frees 4.61 eV. Its luminescence isn't settled, since its levels aren't, so these numbers are only for information. The atoms then move, by 5.9 amu^½ Å in mass-weighted distance, and give 2.62 eV to phonons, so the emission peaks at 1.99 eV. Of that relaxation, 0.56 eV is the correction for the cell's size, mostly for the ions' polarisation beyond it. The motion and its forces are only those within the cell. By the forces that set off that motion, the phonons' mean energy is 42 meV, and so the Huang–Rhys factor is 62. That makes the band 0.78 eV wide at half its height in the cold, and 0.95 eV at 300 K. The two states' parabolas cross 0.38 eV up, which is the classical barrier to capture without light. Any error in HSE06's gap passes into these energies.", "At a charge of +4, +2, +1 and 0 at least one starting structure didn't settle, or rearranged the whole cell, and is left out. Where Cr has a partly filled d or f shell, its levels are less sure, since r²SCAN misplaces such a shell. No run was made at a negative charge, since the search stops where PBEsol shows no level of the defect's own for more electrons, so such a state isn't ruled out.", "The remaining notes are on the crystal's structure and ground state.", "An estimate puts this formula's other structure higher. It rests on a stored DFT result in ABINIT's r²SCAN, shifted by a fit to the scale of our DFT code's r²SCAN. Only the shift depends on a structure that a learned potential relaxed."]}, "run_times": {"this_property": ["Our DFT code, r²SCAN single point (20 atoms, 40 k-points): 6 s on 4 vCPUs (Intel Xeon).", "Our DFT code, HSE06 single point with band energies (20 atoms, 30 k-points, bands at 2 k-points): 36 s on 16 vCPUs (AMD EPYC).", "Our DFT code, r²SCAN single point with band energies (20 atoms, 96 k-points, bands at 4 k-points): 15 s on 4 vCPUs (Intel Xeon).", "Our DFT code, r²SCAN DFPT Γ-point phonons, permittivity and Born charges with their ground state (20 atoms, 40 k-points, further k-points of its own for the field's response): 32 s on 16 vCPUs (AMD EPYC).", "pydefect, finite-size charge corrections, 26 runs: 1 to 3 s each on 4 vCPUs, summing to 55 s.", "Its runs, timed or not, include those on the perfect crystal, and any on an element, but not those behind its hull of competing phases."]}}